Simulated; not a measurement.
{"formula": "MgTa3Ru4", "space_group": "I4/mmm", "property": "electron–phonon coupling and superconductivity", "method": {"name": "Harmonic phonons and their coupling to the electrons by linear response in r²SCAN, without spin–orbit coupling, and then the isotropic Eliashberg equations, with an assumed μ* of 0.13, the conventional value (arXiv:cond-mat/9604124), which we take at the phonons' root mean square energy", "program": "dft", "known_error": "In our tests on 39 superconductors it gave 0.3 to 5.5 times the measured transition temperature, and typically 1.3 times, on 20 its λ was typically 1.5 times the value inferred from experiment, and a few metals that hardly superconduct, or don't, got transitions of up to 12 K."}, "notes": ["The mesh of phonons stands for a supercell 11 Å wide. The electrons' smearing of 0.4 eV, with which the phonons were calculated, can hide a weak charge-density wave. For the sums over the Fermi surface, the phonons and their coupling were interpolated onto a much denser mesh.", "Spin–orbit coupling is left out, which may matter with Ta.", "Our own script gets the gap at 0 K, which is Δ and not 2Δ, from the isotropic transition by Mitrović's fit, the coherence length from that gap, and the penetration depth from λ and the plasma energy, as means over directions for a crystal without defects."], "caution": "Some of these results are doubtful; see the notes after them.", "structure": {"cell": {"a": 4.427, "c": 12.519}, "sites": [["Mg", "2a", 0, 0, 0], ["Ta", "2b", 0, 0, 0.5], ["Ta", "4e", 0, 0, 0.2474], ["Ru", "8g", 0, 0.5, 0.1254]], "relaxed_in": "r²SCAN", "starting_structure": "a guess, made by putting other elements into another crystal's structure, and relaxing or resizing it with learned potentials"}, "values": {"electron_phonon_coupling_lambda": 0.44, "lambda_by_the_element_that_moves": {"Mg": 0.01, "Ta": 0.19, "Ru": 0.24}, "three_lowest_branches_share_of_lambda_percent": 20, "most_strongly_coupled_share_of_the_zone_that_gives_half_of_lambda_percent": 42, "superconducting_temperature_K": 0.62, "superconducting_temperature_at_other_mu_star_K": {"0.10": 1.3, "0.16": 0.24}, "superconducting_temperature_anisotropic_K": 1.5, "superconducting_temperature_by_mcmillans_formula_K": 0.7, "superconducting_temperature_by_allen_and_dynes_formula_K": 0.71, "superconducting_gap_meV": 0.094, "gap_spread_percent": 110, "london_penetration_depth_nm": 69, "coherence_length_nm": 580, "sommerfeld_coefficient_with_phonon_enhancement_mJ_per_K2_per_mol_of_formula_units": 13, "states_of_both_spins_at_fermi_level_per_eV_per_atom": 0.49, "plasma_energy_eV": 3.4, "root_mean_square_fermi_speed_1e6_m_per_s": 0.38, "coupling_weighted_logarithmic_mean_phonon_energy_meV": 18, "coupling_weighted_root_mean_square_phonon_energy_meV": 19, "lambda_times_mean_square_phonon_energy_meV2": 160, "phonon_energy_below_which_half_of_lambda_lies_meV": 19, "highest_phonon_energy_meV": 42}, "ground_state": {"method": "r²SCAN", "program": "dft", "energy_above_hull_meV_per_atom": 0, "magnetic_order": "none"}, "notes_on_the_results": {"notes": ["The anisotropic transition temperature is from equations that let the gap vary over the Fermi surface, and follow the density of states away from the Fermi level. At a quarter of that temperature, the middle 90% of the states at the Fermi level have gaps of 0.08 to 0.28 meV, a spread of 115% of their mean. Those gaps fall into two groups, with about 50% of the states near 0.10 and the rest near 0.24 meV.", "The isotropic gap and coherence length may be far off in a crystal with two groups of gaps.", "With an eighth of the points on the mesh for the Fermi surface, λ comes out within 1%, and the transition within 0.1 K. The full mesh's density of states is within 3% of the converged one. The phonons' own mesh wasn't refined. The phonons were calculated directly at none of the wavevectors that would double the primitive cell, so an instability there could be missed.", "The remaining notes are on the crystal's structure and ground state.", "Learned potentials relaxed some other structures of this formula and put them higher, and DFT didn't calculate them, so one may still be lower."]}, "run_times": {"this_property": ["r²SCAN single point, 2 runs (8 atoms): 5 s (75 k-points) and 12 s (800 k-points) on 4 vCPUs (Intel Xeon).", "r²SCAN relaxation (8 atoms, 288 k-points, 3 steps): 12 s on 4 vCPUs (Intel Xeon).", "r²SCAN DFPT electron–phonon coupling with its ground state, Boltzmann resistivity and Eliashberg equations (8 atoms, 243 k-points, 9-point q-mesh, 4,608-point fine k- and q-mesh): 17 min on 60 vCPUs (Intel Xeon).", "Together these used 17 vCPU-hours."]}}